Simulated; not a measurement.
{"material": "amorphous Ta₇₃Ni₂₇", "nominal_atomic_percent": {"Ni": 27.0, "Ta": 73.0}, "how_its_cells_were_made": "The learned potential PET-MAD-S 1.6 cooled 6 melts of about 100 atoms (starting temperature 2500 to 2800 K) at 19 to 22 K/ps, with its pressure corrected to DFT's, to 45% of their starting temperature, and then to 300 K in a few ps. VASP, in r²SCAN at one k-point, without spin, then relaxed each glass's atoms and volume at 0 K. So fast a quench leaves more disorder than a real glass has, and the composition may really crystallise or unmix.", "cells": 6, "density": {"method": "The volume that VASP's r²SCAN gave after the learned potential's quench.", "known_error": "Against 31 measured amorphous metals it was 3% high on average, and its root-mean-square error in a change was 9%.", "g_per_cm3": 15.1}, "resistivity": {"method": "Calculated by the Kubo–Greenwood formula, in r²SCAN without spin, by our plane-wave PAW DFT code, at 500 eV on a shifted 3×3×3 mesh. The formula's delta function is broadened to a half-width of 0.1 eV at 1/e of its height. The cells' conductivities are averaged over the axes and then over the cells. The structure is VASP's relaxed one, with no thermal motion, so the temperature enters only by the Fermi function. Spin–orbit coupling, localisation beyond the cell, and a real sample's impurities, voids and surfaces are left out.", "known_error": "It narrowly missed our bar on 93 measured amorphous metals with under 40% of Mn, Fe and Co. It was about 10% low on average, and the root-mean-square error of the logarithm was 26% (32% among films), against 53% for one constant. By a split made afterwards, the 71 that are based on transition metals give 21% against 28%, with 83% of clearly different pairs in the right order, where our bar is 85%. All ten that measure over 300 µΩ cm came out at 0.4 to 0.7 of that. Only one of the 93 held nitrogen, and none was a boride or phosphide of an early transition metal.", "numerical_tests": "In tests on other cells, a 4×4×4 mesh moved seven resistivities by −2 to +7%. In PBEsol, 200 atoms moved three glasses' by about 1%, and raised a better conductor's by 19%. Our own sum on VASP's matrix elements agreed within 3% in three cells, in r²SCAN and PBEsol.", "cautions": ["Some of these results are doubtful; see the notes after them."], "at_300_k_microohm_cm": 147.0, "its_standard_error_over_the_cells": 2.0, "by_cell_microohm_cm": {"1": 136.0, "2": 152.0, "3": 147.0, "4": 149.0, "5": 152.0, "6": 147.0}, "at_other_broadenings_microohm_cm": {"0.05 eV": 150.0, "0.2 eV": 144.0, "0.4 eV": 140.0}, "notes_on_the_results": {"cautions": ["In cell 3, Bragg reflections are stronger than in most of our glasses, and such partial order can lower the resistivity.", "In cells 2 and 5, the program found no broadening at which the conductivity is level at 300 K.", "Among the checked alloys that were calculated at 100 to 200 µΩ cm, one constant did as well as this method (22%), so a small difference from another such alloy may not be real."]}}, "thermal_conductivity": {"method": "The electrons' part is from the same Kubo–Greenwood sums, in r²SCAN without spin, by our plane-wave PAW DFT code. The vibrations' part is by the harmonic theory of Allen and Feldman, in r²SCAN without spin, by our plane-wave PAW DFT code. That relaxed the atoms of cells 1 and 2 again, and found the force constants by perturbation theory, at 500 eV and Γ with the levels smeared by 0.2 eV. They were interpolated to 4×4×4 wavevectors, and the theory's delta function was given a standard deviation of 0.43 to 0.45 meV. The structure is frozen at every temperature. Anharmonicity and the long free paths of sound waves are left out.", "known_error": "It failed our check on 17 totals from laboratories, with a root-mean-square error of the logarithm of 44%, against 42% for a guess from one resistivity for all. Without one paper's three Fe–Sn films, whose values are indirect, those are 27 and 39%. By a split made afterwards, the seven non-magnetic ones, all bulk glasses of Zr or Pd, give 9 and 15%, but are too few to judge by. The electrons' part has the resistivity's error. In five non-magnetic glasses the vibrations' part was 0.4 to 0.8 of what the measured total leaves after the Wiedemann–Franz law. Only room temperature was compared.", "cautions": ["Some of these results are doubtful; see the notes after them."], "total_at_300_k_w_per_m_k": 5.54, "electrons_part_at_300_k_w_per_m_k": 5.0, "their_lorenz_number_v2_per_k2": 2.45e-08, "vibrations_part_at_300_k_w_per_m_k": 0.54, "total_by_temperature_w_per_m_k": {"100 K": 2.12, "150 K": 3.0, "200 K": 3.85, "250 K": 4.69, "300 K": 5.54, "400 K": 7.23, "500 K": 8.92, "600 K": 10.6}, "notes_on_the_results": {"cautions": ["In cell 1, some interpolated modes away from Γ are imaginary, and are left out."]}}, "thermopower": {"method": "The same Kubo–Greenwood sums, in r²SCAN without spin, by our plane-wave PAW DFT code.", "known_error": "It isn't converged in the mesh or the broadening, and halving or doubling that flipped its sign in about a third of 270 alloys. In three papers' nine glasses, eight of them based on Ca or Ga, its sign was right, and its root-mean-square error was 4 µV/K, against 6 for guessing zero. It didn't follow their changes with composition.", "at_300_k_microvolt_per_k": 1.7, "its_standard_error_over_the_cells": 0.9, "at_other_broadenings_microvolt_per_k": {"0.05 eV": 3.6, "0.2 eV": 1.2}}, "density_of_states": {"method": "Our sums over the same levels, in r²SCAN without spin, by our plane-wave PAW DFT code, each broadened by exp(−x²/s²) with s = 0.15 eV, and counting both spins.", "known_error": "It wasn't checked against measurements. A measured Sommerfeld coefficient is larger than the bare one, by the electrons' coupling to vibrations and spins.", "at_the_fermi_level_per_ev_and_atom": 0.85, "bare_sommerfeld_coefficient_mj_per_k2_and_mole_of_atoms": 2.0, "by_depth_below_the_fermi_level_per_ev_and_atom": {"0.5 eV": 1.04, "1 eV": 1.18, "1.5 eV": 1.36, "2 eV": 1.48, "2.5 eV": 1.61, "3 eV": 1.51, "3.5 eV": 1.03, "4 eV": 0.88, "4.5 eV": 0.9, "5 eV": 0.44, "5.5 eV": 0.22, "6 eV": 0.18, "6.5 eV": 0.16, "7 eV": 0.08, "7.5 eV": 0.09, "8 eV": 0.05}}, "thermodynamics": {"method": "Our harmonic sums over the modes of cells 1 and 2, in r²SCAN without spin, by our plane-wave PAW DFT code, at constant volume and with no part for electrons or spins.", "known_error": "They weren't checked against measurements. They leave out anharmonicity, expansion, the glass transition and the configurational entropy.", "heat_capacity_j_per_g_k": {"100 K": 0.121, "150 K": 0.143, "200 K": 0.153, "250 K": 0.159, "300 K": 0.161, "400 K": 0.165, "500 K": 0.166, "600 K": 0.167}, "vibrational_entropy_at_300_k_j_per_k_and_mole_of_atoms": 38.4, "zero_point_energy_mev_per_atom": 25.9}, "run_times": ["r²SCAN ground state and Kubo–Greenwood sums in our DFT code, 6 runs (99 to 101 atoms): 280 to 444 s each on 16 vCPUs (AMD EPYC).", "r²SCAN relaxation, perturbation theory and Allen–Feldman sums in our DFT code, 2 runs (99 to 101 atoms): 585 to 1,013 s each on 16 vCPUs (AMD EPYC)."]}